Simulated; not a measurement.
{"formula": "La2Zn4InAl3", "space_group": "P-4m2", "property": "orbital make-up of the electronic states", "method": {"name": "r²SCAN, with Löwdin's projections of the states", "program": "our DFT code", "known_error": "In our tests on 61 crystals, our DFT code and VASP agreed within 0.05 eV on a centre and 1 point on a share nine times in ten, but another choice of orbitals often changes a share by 10 to 60% of itself, and typically moves a centre by 0.1 eV, or by 0.3 for an early metal's d and 0.7 for a metal's p."}, "notes": ["Our DFT code projects the states on free atoms' orbitals, made orthogonal by Löwdin's method, and our own script averages over energy, so counts and shares are approximate.", "A shell's centre is the mean energy of the middle 80% of its filled states, over all its element's atoms, and its marks are the means around their 10% and 90% points. Its count includes its share of the bonds, so a formally empty shell has one too.", "In our tests against measurement (in arXiv:1505.05245 and arXiv:2007.11150), r²SCAN put the d states of Zn and Cd 1.6 to 3.2 eV too high.", "Energies are from the Fermi level, and states are counted down to −12 eV, or −17 for La 5d, Zn 3d, In 5s, In 5p and Al 3p. A shell may have gaps between its marks, so its centre is a mean and needn't be a level. Weight in a distant band can pull a mark far out, and the centre too.", "Densities of states are of both spins, and are converged to about 5%, except beside narrow peaks and in dips. Those at the Fermi level are averaged over about 0.1 eV, so beside a steep edge they take in its tail.", "The rest of the states lies in shells that aren't named, such as most elements' outer s, or in no orbital, as between the atoms. Most metals' empty p shells aren't projected on, so their neighbours' counts and shares take in part of that weight.", "The d shell of La is wide enough to take in part of the neighbours' states, so its weight in the filled states and at the Fermi level can be too high.", "The f shell of La is empty in the free atom, so its count is mixed in from other states, and its weight in the filled states and at the Fermi level depends much on the projection.", "These states are calculated without spin–orbit coupling, which would split In 5p."], "values": {"filled_shells": {"La 5d": {"electrons_per_atom": 2.5, "centre_eV": -2.03, "lower_mark_eV": -6.1, "upper_mark_eV": -0.4}, "La 4f": {"electrons_per_atom": 0.1, "centre_eV": -1.52, "lower_mark_eV": -4.7, "upper_mark_eV": -0.2}, "Zn 3d": {"electrons_per_atom": 9.9, "centre_eV": -7.54, "lower_mark_eV": -7.8, "upper_mark_eV": -7.3}, "In 5s": {"electrons_per_atom": 1.2, "centre_eV": -6.0, "lower_mark_eV": -8.8, "upper_mark_eV": -2.4}, "In 5p": {"electrons_per_atom": 2.6, "centre_eV": -2.99, "lower_mark_eV": -7.1, "upper_mark_eV": -0.8}, "Al 3p": {"electrons_per_atom": 2.7, "centre_eV": -2.53, "lower_mark_eV": -6.7, "upper_mark_eV": -0.7}}, "states_at_the_fermi_level_per_eV_per_atom": 0.29, "mean_states_per_eV_per_atom_in_ranges_from_the_fermi_level": {"−1.5 to 0 eV": 0.52, "−0.3 to 0 eV": 0.33, "0 to 0.3 eV": 0.24, "0 to 1.5 eV": 0.33}, "shares_at_the_fermi_level_percent": {"La 5d": 41, "Al 3p": 27, "In 5p": 8, "La 4f": 5, "Zn 3d": 1, "In 5s": 1, "the rest": 16}, "states_at_the_fermi_level_per_eV_per_atom_of_its_element": {"La 5d": 0.61, "La 4f": 0.072, "Zn 3d": 0.01, "In 5s": 0.027, "In 5p": 0.23, "Al 3p": 0.27}}, "structure": {"cell": {"a": 4.349, "c": 10.888}, "sites": [["La", "2g", 0, 0.5, 0.2393], ["Zn", "1a", 0, 0, 0], ["Zn", "1b", 0.5, 0.5, 0], ["Zn", "2g", 0, 0.5, 0.6455], ["In", "1c", 0.5, 0.5, 0.5], ["Al", "1d", 0, 0, 0.5], ["Al", "2g", 0, 0.5, 0.8744]], "relaxed_in": "r²SCAN", "starting_structure": "a calculated one from the Alexandria database"}, "ground_state": {"method": "r²SCAN", "program": "our DFT code", "energy_above_hull_meV_per_atom": 29, "magnetic_order": "none"}, "notes_on_the_results": {"notes": ["Within 1.5 eV of the Fermi level the density of states, per eV and atom and averaged over about 0.1 eV, is highest (0.73) at −1.25 eV. It stays above half of that from −1.83 to −0.48 eV, which reaches beyond those 1.5 eV. Within 1.5 eV of the Fermi level it is lowest (0.16) at +0.80 eV."]}, "run_times": {"this_property": ["Our DFT code, r²SCAN single point with density of states (10 atoms, 256 k-points, 1,350-point k-mesh for the density of states): 27 s on 16 vCPUs (AMD EPYC)."]}}